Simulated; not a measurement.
{"formula": "C6H7N3O2", "space_group": "P2_1/c", "property": "band gap", "method": {"name": "HSE06, without phonons or spin–orbit coupling, but for the values that name the coupling", "program": "dft", "known_error": ""}, "notes": ["HSE06's band edges were sought on its k-mesh, at points where the ground state's bands lie at or near their edges, and where its own levels pointed to a narrower gap. So a place that symmetry doesn't fix is usually taken from those bands, and is only rough.", "Coordinates of k are in the reciprocal axes of the conventional cell."], "structure": {"cell": {"a": 4.447, "b": 10.563, "c": 14.013, "beta": 104.45}, "sites": [["C", "4e", 0.0059, 0.0271, 0.329], ["C", "4e", 0.0132, 0.0643, 0.232], ["C", "4e", 0.1953, 0.0865, 0.4078], ["C", "4e", 0.2233, 0.1566, 0.219], ["C", "4e", 0.4008, 0.1834, 0.3954], ["C", "4e", 0.4224, 0.2176, 0.2984], ["H", "4e", 0.1532, 0.0465, 0.6608], ["H", "4e", 0.2055, 0.5506, 0.4132], ["H", "4e", 0.193, 0.0617, 0.4824], ["H", "4e", 0.2317, 0.1831, 0.145], ["H", "4e", 0.3594, 0.0421, 0.8352], ["H", "4e", 0.2069, 0.6626, 0.6637], ["H", "4e", 0.3496, 0.69, 0.7885], ["O", "4e", 0.2431, 0.6679, 0.5274], ["O", "4e", 0.4495, 0.708, 0.9374], ["N", "4e", 0.1763, 0.507, 0.3469], ["N", "4e", 0.3842, 0.6911, 0.7198], ["N", "4e", 0.4238, 0.7572, 0.5199]], "relaxed_in": "r²SCAN+rVV10", "starting_structure": "a measured one from the Crystallography Open Database"}, "values": {"band_gap_eV": 2.77, "gap_type": "indirect", "valence_top_at": "near k = (0.42, 0, 0.15)", "conduction_bottom_at": "Γ", "least_direct_gap_eV": 2.82, "least_direct_gap_at": "near k = (0.42, 0, 0.15)", "band_gap_with_spin_orbit_eV": 2.77}, "ground_state": {"method": "r²SCAN+rVV10", "program": "dft", "energy_above_hull_meV_per_atom": 319, "band_gap_eV": 2.07, "magnetic_order": "none"}, "notes_on_the_results": {"notes": ["Spin–orbit coupling doesn't change the gap in r²SCAN on this structure, and so is taken not to change HSE06's."]}, "run_times": {"this_property": ["HSE06 single point with band energies (72 atoms, 20 k-points, bands at 8 k-points): 51 s on 32 vCPUs (Intel Xeon).", "r²SCAN single point, 2 runs (72 atoms): 10 s (20 k-points) and 34 s (72 k-points) on 16 vCPUs (Intel Xeon).", "r²SCAN single point with band energies, 3 runs (72 atoms, 20 k-points): from 15 s (bands at 11 k-points) to 40 s (bands at 64 k-points) on 16 vCPUs (Intel Xeon), summing to 89 s.", "r²SCAN+SOC single point with band energies (72 atoms, 20 k-points, with a search for the band edges over many further k-points): 18 s on 16 vCPUs (AMD EPYC).", "Together these used 67 vCPU-minutes.", "Of these, the runs added for a study of the band edges with spin–orbit coupling (methods run: r²SCAN, r²SCAN+SOC) used 40 vCPU-minutes.", "A calculation may also rest on runs that weren't added for it."]}}